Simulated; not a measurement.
{"formula": "LaCo2Sb2", "space_group": "I4/mmm", "property": "magnetic ground state among collinear orders", "method": {"name": "r²SCAN", "program": "dft", "known_error": "On metals of V to Ni other than oxides and halides in our tests, it told rightly whether a magnet has a net moment or is an antiferromagnet in 82 of 96, made strong magnets' net moments 14% too large on average, and gave moments to 13 of 22 that have no magnetic order. Its competing phases and elements may have used any of our builds. Put on one zero, their energies agreed within 0.13 meV per atom in nine of ten, but about one magnetic run in fifty ended in another state."}, "notes": ["The moments are spins alone, and a site's is that within a sphere whose radius is about 0.4 of its atom's shortest bond.", "The values with spin–orbit coupling rest on a further run, with no atom moved and the spins started along c. All the others leave it out.", "r²SCAN puts the magnetic metals Cr, Fe and Co too low in energy beside many of their compounds, so one that has been made can seem unstable, most of all where that element is among its competing phases.", "Plain r²SCAN's moments in the antiferromagnetic metals that we tested were about right where the measured ones are large, but 1 to 2 μB too high where those are about 2 μB or less. Plain r²SCAN also gives moments, small or large, to many metals that have no magnetic order."], "caution": "Some of these results are doubtful; see the notes after them.", "structure": {"cell": {"a": 4.382, "c": 10.703}, "sites": [["La", "2a", 0, 0, 0], ["Co", "4d", 0, 0.5, 0.25], ["Sb", "4e", 0, 0, 0.3612]], "relaxed_in": "r²SCAN", "starting_structure": "a guess, made by putting other elements into a known structure and scaling its cell"}, "values": {"magnetic_order": "antiferromagnetic", "kind_of_order_is_decided_in_this_method": true, "net_moment_μB_per_formula_unit": 0.0, "site_moments_μB": {"Co": [1.11, -1.11]}, "with_spin_orbit": {"sizes_of_spin_moments_μB": {"Co": 1.1}}, "without_it_on_the_same_k_points": {"sizes_of_spin_moments_μB": {"Co": 1.11}}, "list_of_orders": [{"order": "the ground state's order (spins opposed in none of the Co–Co pairs at 3.10 Å and half at 5.35 Å)", "energy_meV_per_magnetic_atom": -2.4}, {"order": "spins opposed in none of the Co–Co pairs at 3.10 Å and all at 5.35 Å", "energy_meV_per_magnetic_atom": -0.1}, {"order": "parallel spins", "energy_meV_per_magnetic_atom": 0}, {"order": "spins opposed in 1/4 of the Co–Co pairs at 3.10 Å and none at 5.35 Å", "energy_meV_per_magnetic_atom": 30}, {"order": "spins opposed in all of the Co–Co pairs at 3.10 Å and none at 5.35 Å", "energy_meV_per_magnetic_atom": 186}]}, "ground_state": {"method": "r²SCAN", "program": "dft", "energy_above_hull_meV_per_atom": 160}, "notes_on_the_results": {"notes": ["By their coarse meshes of k-points, the list's energies can be several meV off.", "Another structure of this formula, one from OQMD in space group P4/nmm, lies 8 meV per atom below the crystal.", "Spins are parallel out to 4.38 Å, and opposed in half of the Co–Co pairs at 5.35 Å and in 1/3 at 6.19 Å. The spins form (001) layers 5.4 Å apart, two up and two down.", "This is the lowest state found from 11 collinear starts. The list's distances and energies, per Co, are from rougher runs with fewer k-points, on the structure relaxed from parallel spins. With the full k-points, and relaxed only where that promised a gain, this state lies 4.1 meV per Co below parallel spins. Relaxing this order promised next to no gain, so its structure is the one to which the parallel start relaxed. The list leaves out further states, from +78 up."]}}